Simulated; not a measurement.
{"formula": "MgZr4C3", "space_group": "R-3m", "property": "surface energy and work function", "of": {"face": "(1 0 -1 1)", "terminations": ["Zr, with C at 1.05 Å, Mg at 1.73 Å, Zr at 2.12 Å, Zr at 2.89 Å, C at 3.17 Å and C at 3.93 Å beneath it as cut", "Zr, with C at 1.04 Å, Zr at 2.11 Å, Zr at 2.89 Å, C at 3.17 Å and C at 3.93 Å beneath it as cut"]}, "method": {"name": "r²SCAN on a slab", "program": "dft", "known_error": "In our r²SCAN tests, work functions were 0.2 eV too low on average and up to 0.7 (37 faces of 16 crystals), and five elements' mean surface energies within 21% of measurement; compounds' are untested."}, "notes": ["The surface stress is rough: in our test on one face of a metal, it went from 0.8 to 1.9 N/m with the mesh and the thickness.", "The cut isn't flat, but goes round some atoms.", "The cut breaks 31.5 Zr–Zr (3.25 to 3.34 Å), 15.7 Mg–Zr (3.32 Å), 13.5 Zr–C (2.25 to 2.43 Å) and 4.5 Mg–Mg (3.34 Å) bonds per nm², for the two new faces together.", "The slab's two sides differ, so its energy and stress are their means, and any pair of numbers is in the order of the terminations.", "The slab is bare and stoichiometric. A learned potential (PET-OMat) chose its cut and starting positions, from which r²SCAN relaxed it, with its middle held. A reconstruction may have been missed, and no other thickness was tried."], "structure": {"cell": {"a": 3.342, "c": 39.792}, "sites": [["Mg", "3a", 0, 0, 0], ["Zr", "6c", 0, 0, 0.1338], ["Zr", "6c", 0, 0, 0.4011], ["C", "3b", 0, 0, 0.5], ["C", "6c", 0, 0, 0.2367]], "relaxed_in": "r²SCAN", "starting_structure": "a calculated one, made by putting other elements into a structure from the Materials Project or the Crystallography Open Database and relaxing it with the learned potential PET-OMat", "slab": {"atoms": 32, "thickness_A": 11.5, "surface_cell": {"a": 3.34, "b": 13.4, "gamma": 97.2}}}, "values": {"mean_surface_energy_J_per_m2": 2.37, "work_function_eV": [3.05, 3.16], "mean_tensile_surface_stress_averaged_over_directions_N_per_m": 2.0, "outer_atoms_move_out_from_slab_middle_A": [{"Zr": -0.23}, {"Zr": -0.21}]}, "ground_state": {"method": "r²SCAN", "program": "dft", "energy_above_hull_meV_per_atom": 16, "magnetic_order": "none"}, "run_times": {"this_property": ["The learned potential PET-OMat, first guess at the structure, which DFT may not use (8 atoms): 7 s on 4 vCPUs (AMD EPYC).", "The learned potential PET-OMat, screening and relaxations of candidate slabs, 3 runs (at most 112 atoms): from 42 s (1 face) to 3.1 min (13 faces) on 16 vCPUs, summing to 4.7 min.", "r²SCAN relaxation in a fixed cell (8 atoms, 121 k-points, cell with vacuum, 5 steps): 17 s on 4 vCPUs (Intel Xeon 6975P-C).", "r²SCAN single point, 2 runs (8 atoms): 10 s (289 k-points, cell with vacuum) and 34 s (1,445 k-points) on 4 vCPUs.", "r²SCAN relaxation in a fixed cell, 2 runs (32 atoms, 33 k-points, cell with vacuum): 50 s (5 steps) and 1.7 min (6 steps) on 16 vCPUs (Intel Xeon).", "r²SCAN single point, 4 runs: from 30 s (8 atoms, 1,955 k-points) to 2.1 min (32 atoms, 85 k-points, cell with vacuum) on 16 vCPUs, summing to 3.9 min.", "Together these used 3.0 vCPU-hours.", "These runs were for 3 cuts of its faces together."]}}